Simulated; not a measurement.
{"formula": "PuBr3Cl", "space_group": "Imma", "property": "magnetic ground state among collinear orders", "method": {"name": "r²SCAN+rVV10", "program": "dft", "known_error": "On compounds of Ce, Yb and the actinides in our tests, it told rightly whether a magnet has a net moment or is an antiferromagnet in 29 of 41, and gave moments to 30 of 43 that have no magnetic order."}, "notes": ["The moments are spins alone, and a site's is that within a sphere whose radius is about 0.4 of its atom's shortest bond.", "A label such as Br1 counts that element's sites, in the structure's order.", "The values with spin–orbit coupling rest on a further run, with no atom moved and the spins started along c. All the others leave it out. A small change in an actinide's spin doesn't show that the coupling matters little.", "A partly filled 5f shell has several states in r²SCAN, and a calculation can end in one that is up to 0.1 eV per atom above the lowest, with another gap and another ranking of the magnetic orders.", "The moments on plutonium are the spins alone, without the orbital moment, which opposes the spin and is usually as large or larger. The real moments on plutonium, and their order, may be quite different, or they may vanish.", "r²SCAN puts the filled 5f levels of plutonium too high and the empty ones too low, so the real gap may be much wider than r²SCAN's, as it was by 1.5 to 2 eV in our tests of three dioxides.", "With spin–orbit coupling a gap in r²SCAN+rVV10 is usually too narrow, so it needn't be nearer the real one than the gap without."], "caution": "Some of these results are doubtful; see the notes after them.", "structure": {"cell": {"a": 8.44, "b": 9.073, "c": 8.646}, "sites": [["Pu", "4c", 0.25, 0.25, 0.25], ["Br", "4e", 0, 0.25, 0.0324], ["Br", "8g", 0.25, 0.5427, 0.25], ["Cl", "4e", 0, 0.25, 0.4431]], "relaxed_in": "r²SCAN+rVV10", "starting_structure": "a calculated one from the Alexandria database"}, "values": {"magnetic_order": "antiferromagnetic", "kind_of_order_is_decided_in_this_method": false, "net_moment_μB_per_formula_unit": 0.0, "site_moments_μB": {"Pu": [4.06, -4.06], "Br1": [0.05, -0.05], "Br2": [0.1, -0.1], "Cl": [0.04, -0.04]}, "with_spin_orbit": {"sizes_of_spin_moments_μB": {"Pu": 3.85}}, "without_it_on_the_same_k_points": {"sizes_of_spin_moments_μB": {"Pu": 4.06}}, "list_of_orders": [{"order": "the ground state's order (spins opposed in none of the Pu–Pu pairs at 4.22 Å and half at 6.27 Å)", "energy_meV_per_magnetic_atom": -0.5}, {"order": "spins opposed in none of the Pu–Pu pairs at 4.22 Å and all at 6.27 Å", "energy_meV_per_magnetic_atom": 0.0}, {"order": "parallel spins", "energy_meV_per_magnetic_atom": 0}, {"order": "spins opposed in half of the Pu–Pu pairs at 4.22 Å and half at 6.27 Å", "energy_meV_per_magnetic_atom": 0.8}, {"order": "spins opposed in all of the Pu–Pu pairs at 4.22 Å and half at 6.27 Å", "energy_meV_per_magnetic_atom": 1.1}]}, "ground_state": {"method": "r²SCAN+rVV10", "program": "dft", "energy_above_hull_meV_per_atom": 46}, "notes_on_the_results": {"notes": ["By their coarse meshes of k-points, the list's energies can be several meV off.", "The magnetic order is undecided, since the lowest states are too close to rank with confidence. One of them has a net moment of 4.0 μB per formula unit, and the values are for another. Spins are parallel out to 4.22 Å, and opposed in half of the Pu–Pu pairs at 6.27 Å and in half at 7.55 Å. The spins form alternating (011) layers, 6.3 Å apart.", "This is the lowest state found from 12 collinear starts. The list's distances and energies, per Pu, are from rougher runs with fewer k-points, on the structure relaxed from parallel spins. With the full k-points, and relaxed only where that promised a gain, this state lies 0.4 meV per Pu below parallel spins. Relaxing this order promised next to no gain, so its structure is the one to which the parallel start relaxed. The gap depends on the order: in r²SCAN+rVV10 and on the same k-points, another state, with a net moment of 4.0 μB per formula unit, has a gap that is 0.13 eV narrower. In the rougher runs, an opposed order at +1.1 meV per Pu has a gap in r²SCAN+rVV10 that is 0.28 eV wider than parallel spins'. The list leaves out further states, from +1.3 up."]}}